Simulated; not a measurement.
{"material": "amorphous Ga₀.₉Ti₀.₁O₁.₁₃N₀.₂₈ on GaAs", "family": "amorphous insulators on silicon, germanium and other cubic channels", "design": {"channel": "GaAs", "host": "Ga", "guest": "Ti", "share": 0.1, "nitrogen": 0.2}, "what": "one periodic stack of amorphous Ga₀.₉Ti₀.₁O₁.₁₃N₀.₂₈ and GaAs(001), with two interfaces", "formula": "Ga107Ti7As40N21O83", "method": "A stack is periodic, with two abrupt interfaces on GaAs(001), and has no native oxide, interlayer, hydrogen or fixed charge. Both of the channel's faces end in Ga. The insulator has just enough extra anions to take the electrons of the faces' cut bonds. The insulator was melted and quenched between the faces by the learned potential PET-MAD, with every mass set to 25 u, under restraints that keep the channel whole, its back bonds free of anions, the anions apart and the film unpolarised. Then r²SCAN relaxed it for up to about eight steps at one k-point, with the channel's inner planes held, and lined up the two sides by the potentials at their atoms. The insulator's edges are medians over 6 cells of the glass alone, which PET-MAD quenched and r²SCAN relaxed. They are from PBE0 with 1/ε∞ of exact exchange, in one snapshot of PET-MAD's zero-point and 300 K vibrations. The channel's edges are HSE06's at r²SCAN's lattice, with the valence edge raised as spin–orbit coupling raises r²SCAN's. The code is our DFT code, but for the channel's lattice and spin–orbit shift and the glass's ε∞, which are VASP's.", "check_against_measurements": {"summary": "This method failed its check, against internal photoemission from one group on 12 channels and photoemission from seven groups on silicon. Between channels, a change in the insulator's conduction edge over the channel's valence edge was 0.68 eV off (root mean square), where 0.5 was allowed and predicting no change gives 0.70. A change of insulator was 0.69 eV off for electrons, against 0.64, and 0.87 for holes, against 0.92. Without silica, both were about twice as far off as predicting no change. Against internal photoemission, the conduction edges of insulators other than silica lay 0.5 eV too low on silicon, on average, and 0.5 eV too high on germanium. Barriers for holes were 0.7 eV too high on average, and Al₂O₃'s and HfO₂'s on silicon 0.9 to 2.3 eV too high. Nine of the alloy channels weren't compared, SiGe among them. The channel's gap, which the barrier for electrons subtracts, is unchecked, as are the density, the permittivity and the bonds.", "properties": {}}, "caveats": ["The potential feels no long-range field, and it sets where the ions near the interface end up, and so the interface's dipole. Melting eight pairs again in r²SCAN moved their mean barriers by up to 0.7 eV, and the standard errors leave that out.", "A stack has a gap if r²SCAN gives it over 0.3 eV at its one k-point. The others are averaged in, and the mean is unsound if they are the majority.", "By our own rule, a cell is partly crystallised if its cations' strongest Bragg peak is over half a perfect crystal's. Glassy ones have 0.15 to 0.4 of it, and some lie between.", "The hybrid's gaps of these glasses can miss those of real films by about 2 eV either way. Silica's is 9.9 eV against a measured 8.9 (Afanas'ev and Stesmans, 2000)."], "this_stack": {"electron_barrier_ev": 0.154, "hole_barrier_ev": 2.577, "r2scan_gap_at_one_k_point_ev": 1.261}, "mean_of_all_stacks": {"electron_barrier_ev": 0.167, "hole_barrier_ev": 2.562, "percent_with_a_gap": 100.0}, "partly_crystallised": false, "strongest_bragg_peak_of_the_cations": 0.165, "mean_atom_of_the_channel_faces": {"bonds_to_insulator_anions": 2.125, "bonds_to_insulator_cations": 0.25, "bonds_along_the_face": 0.0, "share_with_under_four_bonds": 0.0}, "largest_force_left_ev_angstrom": 0.14, "quench_ps": 14.7, "structure_from_learned_potential": {"lattice_angstrom": [[11.336, 0.0, 0.0], [0.0, 11.336, 0.0], [0.0, 0.0, 33.082]], "sites_fractional": [["Ga", 0.0428, 0.0158, 0.4378], ["Ga", 0.2448, 0.2345, 0.4309], ["Ga", 0.0168, 0.5245, 0.4292], ["Ga", 0.2187, 0.7479, 0.4348], ["Ga", 0.519, 0.0283, 0.4292], ["Ga", 0.7347, 0.245, 0.4294], ["Ga", 0.5256, 0.5157, 0.4224], ["Ga", 0.7388, 0.7498, 0.426], ["As", 0.1236, 0.3732, 0.3891], ["As", 0.3777, 0.1291, 0.3844], ["As", 0.1241, 0.8788, 0.3866], ["As", 0.369, 0.6333, 0.3903], ["As", 0.6251, 0.3702, 0.3817], ["As", 0.8874, 0.1269, 0.3934], ["As", 0.6239, 0.8848, 0.3856], ["As", 0.8763, 0.6291, 0.3861], ["Ga", 0.0001, 0.2512, 0.3449], ["Ga", 0.2535, 0.0013, 0.3432], ["Ga", 0.9998, 0.7521, 0.3429], ["Ga", 0.251, 0.5004, 0.3455], ["Ga", 0.4975, 0.2505, 0.3407], ["Ga", 0.7581, 0.0042, 0.3452], ["Ga", 0.4976, 0.7523, 0.3444], ["Ga", 0.7525, 0.5011, 0.3426], ["As", 0.125, 0.125, 0.2998], ["As", 0.375, 0.375, 0.2998], ["As", 0.125, 0.625, 0.2998], ["As", 0.375, 0.875, 0.2998], ["As", 0.625, 0.125, 0.2998], ["As", 0.875, 0.375, 0.2998], ["As", 0.625, 0.625, 0.2998], ["As", 0.875, 0.875, 0.2998], ["Ga", 0.0, 0.0, 0.257], ["Ga", 0.25, 0.25, 0.257], ["Ga", 0.0, 0.5, 0.257], ["Ga", 0.25, 0.75, 0.257], ["Ga", 0.5, 0.0, 0.257], ["Ga", 0.75, 0.25, 0.257], ["Ga", 0.5, 0.5, 0.257], ["Ga", 0.75, 0.75, 0.257], ["As", 0.125, 0.375, 0.2142], ["As", 0.375, 0.125, 0.2142], ["As", 0.125, 0.875, 0.2142], ["As", 0.375, 0.625, 0.2142], ["As", 0.625, 0.375, 0.2142], ["As", 0.875, 0.125, 0.2142], ["As", 0.625, 0.875, 0.2142], ["As", 0.875, 0.625, 0.2142], ["Ga", 0.0, 0.25, 0.1713], ["Ga", 0.25, 0.0, 0.1713], ["Ga", 0.0, 0.75, 0.1713], ["Ga", 0.25, 0.5, 0.1713], ["Ga", 0.5, 0.25, 0.1713], ["Ga", 0.75, 0.0, 0.1713], ["Ga", 0.5, 0.75, 0.1713], ["Ga", 0.75, 0.5, 0.1713], ["As", 0.125, 0.125, 0.1285], ["As", 0.375, 0.375, 0.1285], ["As", 0.125, 0.625, 0.1285], ["As", 0.375, 0.875, 0.1285], ["As", 0.625, 0.125, 0.1285], ["As", 0.875, 0.375, 0.1285], ["As", 0.625, 0.625, 0.1285], ["As", 0.875, 0.875, 0.1285], ["Ga", 0.9996, 0.9983, 0.0841], ["Ga", 0.2515, 0.2485, 0.0866], ["Ga", 0.9966, 0.5015, 0.0859], ["Ga", 0.2504, 0.7527, 0.0843], ["Ga", 0.4991, 0.9958, 0.0864], ["Ga", 0.748, 0.2525, 0.0841], ["Ga", 0.5008, 0.4995, 0.0843], ["Ga", 0.7532, 0.7485, 0.0851], ["As", 0.1196, 0.3696, 0.0443], ["As", 0.3784, 0.1241, 0.0457], ["As", 0.1256, 0.8748, 0.0406], ["As", 0.3741, 0.625, 0.0393], ["As", 0.6283, 0.3803, 0.0408], ["As", 0.8704, 0.1221, 0.0389], ["As", 0.6199, 0.8662, 0.0422], ["As", 0.8868, 0.6349, 0.0412], ["Ga", 0.0147, 0.2301, 0.9983], ["Ga", 0.2426, 0.0175, 0.0006], ["Ga", 0.0187, 0.7482, 0.9902], ["Ga", 0.2192, 0.5175, 0.0033], ["Ga", 0.4981, 0.2501, 0.9991], ["Ga", 0.7105, 0.0204, 0.0017], ["Ga", 0.5223, 0.7225, 0.995], ["Ga", 0.7567, 0.5193, 0.9993], ["O", 0.5667, 0.337, 0.9461], ["O", 0.4486, 0.3461, 0.8289], ["O", 0.2877, 0.5171, 0.8564], ["Ga", 0.3589, 0.4424, 0.4972], ["Ga", 0.2279, 0.2767, 0.7632], ["N", 0.4622, 0.0092, 0.4814], ["O", 0.3804, 0.2169, 0.7543], ["Ga", 0.4435, 0.0938, 0.7882], ["O", 0.7946, 0.2279, 0.9425], ["O", 0.214, 0.6082, 0.6062], ["Ga", 0.2145, 0.5567, 0.7216], ["Ga", 0.16, 0.574, 0.9222], ["Ga", 0.1847, 0.4693, 0.8178], ["O", 0.3576, 0.5753, 0.6937], ["Ga", 0.0737, 0.3792, 0.6675], ["Ga", 0.8531, 0.4625, 0.6263], ["O", 0.9194, 0.2758, 0.8669], ["N", 0.8469, 0.8652, 0.5611], ["Ga", 0.5955, 0.2781, 0.8292], ["O", 0.303, 0.0836, 0.545], ["O", 0.7665, 0.7932, 0.4782], ["Ga", 0.1545, 0.9742, 0.7496], ["N", 0.269, 0.9795, 0.9418], ["O", 0.5608, 0.5636, 0.8923], ["Ga", 0.8263, 0.9153, 0.5052], ["O", 0.8093, 0.0446, 0.8365], ["N", 0.1337, 0.3046, 0.8151], ["N", 0.9135, 0.1303, 0.6874], ["O", 0.3643, 0.8302, 0.5666], ["O", 0.6038, 0.13, 0.9827], ["N", 0.7109, 0.3411, 0.7224], ["O", 0.3598, 0.228, 0.9657], ["O", 0.5959, 0.9078, 0.5941], ["O", 0.0525, 0.755, 0.6435], ["Ga", 0.1078, 0.7377, 0.788], ["Ga", 0.754, 0.6465, 0.6951], ["Ga", 0.6371, 0.394, 0.6729], ["Ga", 0.9983, 0.306, 0.5704], ["Ga", 0.1971, 0.1799, 0.8484], ["N", 0.1453, 0.8979, 0.7975], ["O", 0.3614, 0.8438, 0.8663], ["Ti", 0.3482, 0.6673, 0.8502], ["Ga", 0.2126, 0.2941, 0.9439], ["N", 0.1175, 0.8833, 0.5718], ["Ga", 0.6027, 0.5607, 0.6144], ["O", 0.4922, 0.3209, 0.6867], ["O", 0.2433, 0.4528, 0.9505], ["O", 0.8762, 0.5478, 0.6761], ["Ga", 0.8346, 0.4271, 0.5035], ["Ga", 0.7437, 0.4541, 0.7657], ["O", 0.2668, 0.6877, 0.9081], ["O", 0.6393, 0.1294, 0.4514], ["O", 0.8053, 0.6233, 0.8625], ["O", 0.9901, 0.1315, 0.584], ["Ga", 0.0976, 0.5461, 0.5149], ["Ga", 0.997, 0.6641, 0.689], ["Ga", 0.323, 0.5307, 0.5714], ["N", 0.8587, 0.7787, 0.7036], ["O", 0.7202, 0.027, 0.5268], ["O", 0.1157, 0.6851, 0.7324], ["O", 0.3174, 0.3152, 0.4696], ["N", 0.2394, 0.8424, 0.4863], ["Ga", 0.6254, 0.4857, 0.9327], ["Ga", 0.0866, 0.8289, 0.5144], ["O", 0.0381, 0.8794, 0.9515], ["O", 0.8894, 0.8543, 0.8776], ["O", 0.9309, 0.0503, 0.9235], ["O", 0.9331, 0.7409, 0.7912], ["O", 0.8731, 0.9719, 0.6311], ["O", 0.8204, 0.9798, 0.7469], ["O", 0.4501, 0.0885, 0.6707], ["O", 0.1189, 0.6311, 0.4536], ["N", 0.6134, 0.5734, 0.6734], ["Ga", 0.37, 0.1094, 0.925], ["Ga", 0.8944, 0.162, 0.6307], ["O", 0.3331, 0.2505, 0.6123], ["O", 0.8387, 0.3332, 0.5502], ["Ga", 0.9759, 0.9608, 0.5852], ["O", 0.0054, 0.3294, 0.7174], ["O", 0.505, 0.4911, 0.4784], ["N", 0.5987, 0.1661, 0.7838], ["O", 0.019, 0.5349, 0.9], ["Ga", 0.8148, 0.8109, 0.7596], ["O", 0.3163, 0.086, 0.8261], ["O", 0.2473, 0.9919, 0.6365], ["Ga", 0.9235, 0.1094, 0.8712], ["O", 0.2664, 0.2165, 0.8978], ["O", 0.3772, 0.3899, 0.5505], ["Ga", 0.6389, 0.6674, 0.8597], ["Ga", 0.3367, 0.6499, 0.6428], ["O", 0.7452, 0.147, 0.6059], ["Ga", 0.8912, 0.9537, 0.6918], ["O", 0.1224, 0.6288, 0.9764], ["Ga", 0.156, 0.8687, 0.6612], ["O", 0.7111, 0.6037, 0.7482], ["Ti", 0.8813, 0.8865, 0.9291], ["N", 0.274, 0.5817, 0.5183], ["O", 0.8921, 0.5923, 0.5951], ["Ga", 0.8936, 0.343, 0.9209], ["Ti", 0.3714, 0.9568, 0.676], ["O", 0.5103, 0.718, 0.52], ["O", 0.1808, 0.0949, 0.4581], ["O", 0.1329, 0.1296, 0.9761], ["O", 0.4739, 0.8162, 0.9495], ["Ga", 0.3676, 0.2315, 0.6636], ["N", 0.4495, 0.6162, 0.6019], ["O", 0.9845, 0.9403, 0.4861], ["O", 0.8666, 0.218, 0.778], ["Ga", 0.3023, 0.0132, 0.4908], ["Ga", 0.7583, 0.0908, 0.7834], ["N", 0.6881, 0.4091, 0.6172], ["N", 0.6967, 0.8225, 0.7988], ["O", 0.3072, 0.7948, 0.6644], ["Ti", 0.7285, 0.9836, 0.5839], ["Ga", 0.3417, 0.7398, 0.5169], ["N", 0.9615, 0.334, 0.6275], ["O", 0.6621, 0.2305, 0.8752], ["O", 0.5212, 0.0618, 0.912], ["O", 0.1161, 0.5295, 0.6779], ["Ga", 0.101, 0.0236, 0.9287], ["Ti", 0.6461, 0.2036, 0.9279], ["Ga", 0.5834, 0.9125, 0.9228], ["O", 0.2962, 0.9744, 0.7206], ["Ga", 0.4029, 0.2289, 0.5643], ["O", 0.6337, 0.6313, 0.4404], ["Ga", 0.5792, 0.1061, 0.5058], ["O", 0.2767, 0.7025, 0.805], ["O", 0.8835, 0.7274, 0.9511], ["O", 0.136, 0.1381, 0.752], ["O", 0.6756, 0.6834, 0.5848], ["O", 0.6471, 0.8263, 0.8814], ["O", 0.8922, 0.457, 0.7937], ["N", 0.0186, 0.6852, 0.5371], ["O", 0.234, 0.4468, 0.7619], ["Ga", 0.0706, 0.1733, 0.7033], ["Ga", 0.689, 0.279, 0.5755], ["Ga", 0.7629, 0.8855, 0.8441], ["O", 0.0353, 0.311, 0.9487], ["Ga", 0.0917, 0.7102, 0.5894], ["O", 0.9769, 0.4741, 0.4814], ["Ti", 0.5118, 0.5933, 0.7191], ["O", 0.7275, 0.9421, 0.9506], ["Ga", 0.9599, 0.3144, 0.8117], ["Ga", 0.2654, 0.9608, 0.5794], ["O", 0.4406, 0.9278, 0.7904], ["Ga", 0.8779, 0.6023, 0.9146], ["Ga", 0.5043, 0.4886, 0.8118], ["O", 0.6209, 0.6004, 0.9775], ["Ga", 0.3244, 0.8339, 0.9214], ["O", 0.0882, 0.0764, 0.8719], ["Ti", 0.83, 0.683, 0.5573], ["Ga", 0.5391, 0.7924, 0.7865], ["O", 0.749, 0.3582, 0.4662], ["O", 0.7547, 0.57, 0.5198], ["O", 0.2022, 0.2655, 0.6836], ["N", 0.7976, 0.476, 0.9416], ["Ga", 0.2957, 0.9141, 0.8203], ["N", 0.5073, 0.6561, 0.8225], ["O", 0.0665, 0.9442, 0.7009], ["O", 0.5083, 0.7439, 0.7337], ["O", 0.6627, 0.4256, 0.8133], ["Ga", 0.6112, 0.6119, 0.4952], ["Ga", 0.5226, 0.7663, 0.5752], ["O", 0.0779, 0.5929, 0.8184], ["Ga", 0.9145, 0.6022, 0.82], ["O", 0.0991, 0.4119, 0.5496], ["Ga", 0.8556, 0.258, 0.7213], ["Ga", 0.5339, 0.2914, 0.742], ["N", 0.5603, 0.2111, 0.5485], ["O", 0.5026, 0.4615, 0.7541]]}, "structure_after_r2scan": {"lattice_angstrom": [[11.336, 0.0, 0.0], [0.0, 11.336, 0.0], [0.0, 0.0, 33.082]], "sites_fractional": [["Ga", 0.0423, 0.0154, 0.437], ["Ga", 0.2438, 0.2352, 0.4305], ["Ga", 0.0179, 0.5248, 0.4288], ["Ga", 0.2195, 0.7479, 0.4341], ["Ga", 0.5191, 0.0287, 0.4283], ["Ga", 0.7339, 0.2454, 0.4288], ["Ga", 0.5259, 0.5158, 0.4221], ["Ga", 0.7396, 0.7498, 0.4253], ["As", 0.1233, 0.3732, 0.3889], ["As", 0.377, 0.1298, 0.3843], ["As", 0.1242, 0.8789, 0.386], ["As", 0.3696, 0.6333, 0.3901], ["As", 0.6249, 0.3706, 0.3814], ["As", 0.8877, 0.1273, 0.3935], ["As", 0.6242, 0.8853, 0.3854], ["As", 0.8768, 0.6288, 0.386], ["Ga", 0.0003, 0.251, 0.3447], ["Ga", 0.2532, 0.0014, 0.343], ["Ga", 0.0001, 0.7519, 0.3427], ["Ga", 0.2511, 0.5001, 0.3454], ["Ga", 0.4974, 0.2504, 0.3405], ["Ga", 0.7584, 0.005, 0.3451], ["Ga", 0.4982, 0.7522, 0.3443], ["Ga", 0.7526, 0.5013, 0.3426], ["As", 0.125, 0.125, 0.2998], ["As", 0.375, 0.375, 0.2998], ["As", 0.125, 0.625, 0.2998], ["As", 0.375, 0.875, 0.2998], ["As", 0.625, 0.125, 0.2998], ["As", 0.875, 0.375, 0.2998], ["As", 0.625, 0.625, 0.2998], ["As", 0.875, 0.875, 0.2998], ["Ga", 0.0, 0.0, 0.257], ["Ga", 0.25, 0.25, 0.257], ["Ga", 0.0, 0.5, 0.257], ["Ga", 0.25, 0.75, 0.257], ["Ga", 0.5, 0.0, 0.257], ["Ga", 0.75, 0.25, 0.257], ["Ga", 0.5, 0.5, 0.257], ["Ga", 0.75, 0.75, 0.257], ["As", 0.125, 0.375, 0.2142], ["As", 0.375, 0.125, 0.2142], ["As", 0.125, 0.875, 0.2142], ["As", 0.375, 0.625, 0.2142], ["As", 0.625, 0.375, 0.2142], ["As", 0.875, 0.125, 0.2142], ["As", 0.625, 0.875, 0.2142], ["As", 0.875, 0.625, 0.2142], ["Ga", 0.0, 0.25, 0.1713], ["Ga", 0.25, 0.0, 0.1713], ["Ga", 0.0, 0.75, 0.1713], ["Ga", 0.25, 0.5, 0.1713], ["Ga", 0.5, 0.25, 0.1713], ["Ga", 0.75, 0.0, 0.1713], ["Ga", 0.5, 0.75, 0.1713], ["Ga", 0.75, 0.5, 0.1713], ["As", 0.125, 0.125, 0.1285], ["As", 0.375, 0.375, 0.1285], ["As", 0.125, 0.625, 0.1285], ["As", 0.375, 0.875, 0.1285], ["As", 0.625, 0.125, 0.1285], ["As", 0.875, 0.375, 0.1285], ["As", 0.625, 0.625, 0.1285], ["As", 0.875, 0.875, 0.1285], ["Ga", 0.0006, 0.9968, 0.0839], ["Ga", 0.2512, 0.2486, 0.0867], ["Ga", 0.9978, 0.5007, 0.0857], ["Ga", 0.2508, 0.7514, 0.0843], ["Ga", 0.5004, 0.9944, 0.0865], ["Ga", 0.7491, 0.2509, 0.0845], ["Ga", 0.501, 0.4987, 0.0842], ["Ga", 0.7544, 0.7472, 0.085], ["As", 0.1199, 0.3682, 0.0435], ["As", 0.3777, 0.1225, 0.046], ["As", 0.1257, 0.8723, 0.0398], ["As", 0.3711, 0.6208, 0.0388], ["As", 0.6293, 0.3778, 0.0409], ["As", 0.8696, 0.1195, 0.0387], ["As", 0.6195, 0.8633, 0.042], ["As", 0.8887, 0.6338, 0.0407], ["Ga", 0.0127, 0.2286, 0.9984], ["Ga", 0.2429, 0.0166, 0.0009], ["Ga", 0.0219, 0.742, 0.9884], ["Ga", 0.2164, 0.5148, 0.0008], ["Ga", 0.4984, 0.2471, 0.9995], ["Ga", 0.7107, 0.0168, 0.0012], ["Ga", 0.5209, 0.7183, 0.9959], ["Ga", 0.757, 0.5169, 0.9998], ["O", 0.5657, 0.3323, 0.9481], ["O", 0.4384, 0.351, 0.8274], ["O", 0.2619, 0.5165, 0.8634], ["Ga", 0.3599, 0.4434, 0.4966], ["Ga", 0.227, 0.2739, 0.7659], ["N", 0.4605, 0.0099, 0.4804], ["O", 0.3773, 0.2141, 0.754], ["Ga", 0.4397, 0.0895, 0.7876], ["O", 0.7915, 0.2181, 0.9395], ["O", 0.2147, 0.6078, 0.6058], ["Ga", 0.2136, 0.5524, 0.7218], ["Ga", 0.1661, 0.5579, 0.9164], ["Ga", 0.1781, 0.4676, 0.8191], ["O", 0.3569, 0.573, 0.6938], ["Ga", 0.0719, 0.3778, 0.6669], ["Ga", 0.8517, 0.4609, 0.6261], ["O", 0.9147, 0.271, 0.8669], ["N", 0.8472, 0.8646, 0.5607], ["Ga", 0.5838, 0.2768, 0.8289], ["O", 0.3028, 0.0836, 0.5446], ["O", 0.764, 0.7904, 0.4781], ["Ga", 0.1539, 0.9721, 0.749], ["N", 0.2677, 0.9761, 0.9422], ["O", 0.5538, 0.5547, 0.8938], ["Ga", 0.826, 0.9126, 0.5049], ["O", 0.8048, 0.0428, 0.8378], ["N", 0.1298, 0.3016, 0.8158], ["N", 0.9153, 0.1284, 0.6869], ["O", 0.3644, 0.8306, 0.5662], ["O", 0.6012, 0.124, 0.9824], ["N", 0.7089, 0.3369, 0.7217], ["O", 0.3605, 0.2214, 0.9655], ["O", 0.5969, 0.9063, 0.5939], ["O", 0.0526, 0.7519, 0.6432], ["Ga", 0.1027, 0.7323, 0.7878], ["Ga", 0.7529, 0.6441, 0.6957], ["Ga", 0.6353, 0.3927, 0.6727], ["Ga", 0.9972, 0.3045, 0.5702], ["Ga", 0.1924, 0.1776, 0.8496], ["N", 0.1459, 0.8904, 0.7959], ["O", 0.3519, 0.8388, 0.8663], ["Ti", 0.3416, 0.6646, 0.8529], ["Ga", 0.211, 0.2836, 0.9455], ["N", 0.1175, 0.8818, 0.5712], ["Ga", 0.603, 0.5602, 0.6139], ["O", 0.4902, 0.3192, 0.6863], ["O", 0.2417, 0.4426, 0.9496], ["O", 0.8749, 0.5477, 0.6756], ["Ga", 0.8357, 0.4266, 0.5029], ["Ga", 0.7404, 0.4481, 0.7656], ["O", 0.2718, 0.6831, 0.9102], ["O", 0.6395, 0.1288, 0.4508], ["O", 0.7987, 0.6192, 0.8627], ["O", 0.9899, 0.1302, 0.5834], ["Ga", 0.0979, 0.5449, 0.515], ["Ga", 0.9967, 0.662, 0.6888], ["Ga", 0.3249, 0.5319, 0.5708], ["N", 0.8573, 0.777, 0.7037], ["O", 0.7193, 0.0246, 0.5263], ["O", 0.1139, 0.6811, 0.7323], ["O", 0.3156, 0.3164, 0.4693], ["N", 0.2392, 0.8428, 0.4856], ["Ga", 0.6223, 0.4806, 0.9344], ["Ga", 0.0866, 0.8275, 0.5136], ["O", 0.0392, 0.8713, 0.9497], ["O", 0.8822, 0.8486, 0.8769], ["O", 0.9306, 0.0427, 0.9244], ["O", 0.9269, 0.7383, 0.7911], ["O", 0.8746, 0.9697, 0.6309], ["O", 0.8237, 0.9822, 0.7465], ["O", 0.4482, 0.0887, 0.6685], ["O", 0.1196, 0.6318, 0.4523], ["N", 0.6127, 0.5722, 0.6728], ["Ga", 0.3695, 0.1042, 0.9253], ["Ga", 0.8951, 0.1606, 0.6305], ["O", 0.3336, 0.2525, 0.6115], ["O", 0.8385, 0.3311, 0.5494], ["Ga", 0.9761, 0.9594, 0.5846], ["O", 0.0026, 0.328, 0.7167], ["O", 0.5058, 0.4929, 0.4781], ["N", 0.5939, 0.1639, 0.7835], ["O", 0.0161, 0.5296, 0.8976], ["Ga", 0.8141, 0.8156, 0.7593], ["O", 0.3099, 0.0849, 0.8248], ["O", 0.2437, 0.9904, 0.6362], ["Ga", 0.9195, 0.1054, 0.8729], ["O", 0.2644, 0.2107, 0.8981], ["O", 0.3802, 0.3912, 0.5499], ["Ga", 0.6318, 0.6604, 0.8629], ["Ga", 0.3365, 0.6481, 0.6429], ["O", 0.7464, 0.1459, 0.6053], ["Ga", 0.893, 0.9525, 0.6911], ["O", 0.1212, 0.6215, 0.973], ["Ga", 0.1554, 0.8651, 0.6609], ["O", 0.7053, 0.5976, 0.7479], ["Ti", 0.8797, 0.8793, 0.9286], ["N", 0.2739, 0.5824, 0.5179], ["O", 0.892, 0.5887, 0.5942], ["Ga", 0.8892, 0.3387, 0.9212], ["Ti", 0.3684, 0.9584, 0.6748], ["O", 0.5104, 0.7188, 0.5195], ["O", 0.1793, 0.0949, 0.4572], ["O", 0.133, 0.1289, 0.9761], ["O", 0.4735, 0.8114, 0.9499], ["Ga", 0.3646, 0.2321, 0.6629], ["N", 0.4498, 0.6163, 0.6016], ["O", 0.9834, 0.9376, 0.4851], ["O", 0.8635, 0.2144, 0.778], ["Ga", 0.3009, 0.0133, 0.4901], ["Ga", 0.7545, 0.0868, 0.7845], ["N", 0.6876, 0.4078, 0.6168], ["N", 0.6912, 0.8366, 0.7961], ["O", 0.3081, 0.7944, 0.664], ["Ti", 0.7277, 0.9831, 0.5829], ["Ga", 0.3419, 0.7411, 0.5165], ["N", 0.9599, 0.3326, 0.627], ["O", 0.6458, 0.2305, 0.8754], ["O", 0.5192, 0.0543, 0.9114], ["O", 0.1161, 0.5269, 0.6778], ["Ga", 0.0997, 0.0177, 0.9293], ["Ti", 0.6406, 0.1981, 0.928], ["Ga", 0.5827, 0.9072, 0.9235], ["O", 0.2966, 0.9757, 0.7202], ["Ga", 0.4019, 0.2294, 0.5634], ["O", 0.6334, 0.6322, 0.4392], ["Ga", 0.5785, 0.1049, 0.5051], ["O", 0.2703, 0.6893, 0.8072], ["O", 0.8823, 0.7219, 0.9501], ["O", 0.1355, 0.1366, 0.7516], ["O", 0.6758, 0.6823, 0.5842], ["O", 0.6389, 0.8217, 0.8803], ["O", 0.8865, 0.4525, 0.7941], ["N", 0.0188, 0.6846, 0.5368], ["O", 0.2314, 0.4443, 0.763], ["Ga", 0.0709, 0.1741, 0.7031], ["Ga", 0.6887, 0.2772, 0.5752], ["Ga", 0.7557, 0.8829, 0.8441], ["O", 0.0306, 0.3063, 0.9484], ["Ga", 0.0923, 0.7094, 0.5888], ["O", 0.9785, 0.4731, 0.4809], ["Ti", 0.5117, 0.5908, 0.7191], ["O", 0.727, 0.9357, 0.9501], ["Ga", 0.9553, 0.3105, 0.8125], ["Ga", 0.2646, 0.9605, 0.5788], ["O", 0.4358, 0.9241, 0.7912], ["Ga", 0.8773, 0.5958, 0.9145], ["Ga", 0.5032, 0.4899, 0.8104], ["O", 0.6203, 0.5972, 0.978], ["Ga", 0.323, 0.8304, 0.9228], ["O", 0.0844, 0.0718, 0.8718], ["Ti", 0.8305, 0.6808, 0.5569], ["Ga", 0.5359, 0.7898, 0.7878], ["O", 0.7496, 0.3595, 0.4654], ["O", 0.7562, 0.5698, 0.5191], ["O", 0.1999, 0.2638, 0.6816], ["N", 0.7951, 0.4711, 0.9416], ["Ga", 0.2911, 0.914, 0.8209], ["N", 0.504, 0.6541, 0.8238], ["O", 0.0665, 0.9392, 0.7007], ["O", 0.5063, 0.7392, 0.7351], ["O", 0.6572, 0.4208, 0.8128], ["Ga", 0.613, 0.615, 0.4942], ["Ga", 0.5223, 0.766, 0.5749], ["O", 0.0696, 0.5885, 0.8165], ["Ga", 0.9075, 0.5993, 0.8202], ["O", 0.0978, 0.4099, 0.5492], ["Ga", 0.8542, 0.2534, 0.7215], ["Ga", 0.5317, 0.2879, 0.7414], ["N", 0.5599, 0.2086, 0.5483], ["O", 0.5004, 0.4589, 0.7533]]}, "definitions": "The barrier for holes is the channel's valence edge less the insulator's, and that for electrons is the insulator's conduction edge less the channel's. By our own rule, the glass's valence edge passes over one filled level for every 20 anions, which in oxides usually puts it 0.2 to 0.7 eV under the highest, and with nitrogen can put it further. Its conduction edge passes over up to as many empty levels that are spread over fewer than ten atoms.", "run_times": ["r²SCAN and HSE06 on the channel's crystal in our DFT code (8 atoms): 46 s on 16 vCPUs (Intel Xeon).", "melt, quench and vibrations of the glass with PET-MAD, 6 runs (123 atoms): 1,016 to 3,246 s each on 4 vCPUs (AMD EPYC, Intel Xeon).", "r²SCAN relaxation of the glass in our DFT code, 6 runs (123 atoms): 162 to 761 s each on 16 vCPUs (AMD EPYC, Intel Xeon).", "levels of the glass in our DFT code, once with HSE06 and twice with dielectric-dependent PBE0, 6 runs (123 atoms): 412 to 1,396 s each on 16 vCPUs (AMD EPYC, Intel Xeon).", "melt and quench of the insulator on the channel with PET-MAD, 10 runs (258 atoms): 1,329 to 2,389 s each on 16 vCPUs (AMD EPYC).", "r²SCAN relaxation of the stack in our DFT code, 10 runs (258 atoms): 232 to 903 s each on 16 vCPUs (AMD EPYC, Intel Xeon)."]}